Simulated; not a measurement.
{"formula": "Y3Ga3Ge", "space_group": "Imm2", "property": "magnetic ground state among collinear orders", "method": {"name": "r²SCAN", "program": "dft", "known_error": "On metals with no moment on V to Ni or in an f shell in our tests, it told rightly whether a magnet has a net moment or is an antiferromagnet in 4 of 7, gave moments to 7 of 18 that have no magnetic order, and made weak magnets' moments several times too large. Its competing phases and elements may have used any of our builds. Put on one zero, their energies agreed within 0.13 meV per atom in nine of ten, but about one magnetic run in fifty ended in another state."}, "notes": ["The moments are spins alone, and a site's is that within a sphere whose radius is about 0.4 of its atom's shortest bond.", "A label such as Y1 counts that element's sites, in the structure's order."], "caution": "Some of these results are doubtful; see the notes after them.", "structure": {"cell": {"a": 4.068, "b": 4.246, "c": 18.172}, "sites": [["Y", "2a", 0, 0, 0], ["Y", "2a", 0, 0, 0.3698], ["Y", "2b", 0, 0.5, 0.684], ["Ga", "2a", 0, 0, 0.537], ["Ga", "2a", 0, 0, 0.8301], ["Ga", "2b", 0, 0.5, 0.2528], ["Ge", "2b", 0, 0.5, 0.119]], "relaxed_in": "r²SCAN", "starting_structure": "a calculated one from the Alexandria database"}, "values": {"magnetic_order": "antiferromagnetic", "kind_of_order_is_decided_in_this_method": false, "net_moment_μB_per_formula_unit": 0.0, "site_moments_μB": {"Y1": [0.1, -0.1], "Y2": [0.1, -0.1], "Ga1": [0.01, -0.01], "Ga2": [0.01, -0.01]}, "list_of_orders": [{"order": "the ground state's order (spins opposed in all of the Y1–Y2 pairs at 6.72 Å)", "energy_meV_per_magnetic_atom": -4.2}, {"order": "parallel spins", "energy_meV_per_magnetic_atom": 0}]}, "ground_state": {"method": "r²SCAN", "program": "dft", "energy_above_hull_meV_per_atom": 54}, "notes_on_the_results": {"notes": ["By their coarse meshes of k-points, the list's energies can be several meV off.", "The magnetic order is undecided, since the lowest states are too close to rank with confidence. One of them has a net moment of 0.6 μB per formula unit, and the values are for another. Spins are parallel out to 5.88 Å, and opposed in all of the Y1–Y2 pairs at 6.72 Å and in none at 6.88 Å. Each spin is spread over several atoms or lies between them. The spin density's absolute value adds up to 0.71 μB per formula unit, and the moments within atomic spheres, without their signs, to 0.23. The state that counts as parallel spins has a net moment of 0.62 μB per formula unit. DFT often gives a metal weak moments that the real one lacks, so this one's may not be real.", "This is the lowest state found from 13 collinear starts. The list's distances and energies, per magnetic atom, are from rougher runs with fewer k-points, on the structure relaxed from parallel spins. With the full k-points, and relaxed only where that promised a gain, this state lies 2.3 meV per magnetic atom below parallel spins. Relaxing this order promised next to no gain, so its structure is the one to which the parallel start relaxed. Most of the moment lies outside the spheres of the atoms that count as magnetic, so these energies aren't couplings between those atoms' spins. The list leaves out the starts that lost their opposed spins, or that were compared only on other k-points. On the structure relaxed from parallel spins, this order lies 2.3 meV per magnetic atom below them with the full k-points, and 1.1 below them with a finer mesh. The atoms that count as magnetic here are 2/3 of the Y."]}}